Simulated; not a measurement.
{"subject": "Diffusion of one Mn adatom on bare AlN(10-10)", "series": ["Adatoms on bare AlN(10-10), in which the adatom changes", "Mn adatoms on bare faces of compounds and semiconductors, in which the substrate changes"], "substrate": "The cell has Al₄₈N₄₈ and one adatom, in 10.56 × 9.95 Å at 118°, and is 24.4 Å high. The slab was cut from the bulk crystal, with 4 bilayers and a bare, relaxed back. The lowest 2 are held. Its lattice constants are r²SCAN+rVV10's. The clean slab was relaxed in each semilocal method, also from one random shake, which found nothing lower by over 0.02 eV.", "method": {"r²SCAN+rVV10": "Plane-wave PAW in the DFT code, with a cutoff of 510 eV (the middle of a smooth one), 2 × 2 k-points centred on Γ, Gaussian smearing of 0.01 eV extrapolated to zero, and a dipole correction. Spin is collinear, with a free moment. Each site and saddle is converged to 0.03 eV/Å on DFT's own forces, and each saddle's DFT curvature along its path is negative or nearly zero, unless a doubt says otherwise. Forces had an SCF tolerance of 1e-6 eV an atom, which is looser than the default. Each energy had the default, and the program's search for lower electronic states.", "rev-vdW-DF2": "Converged in the same way in the same cell, with a cutoff of 510 eV. r²SCAN+rVV10's points didn't give its barriers, so it had a search of its own, from those paths.", "PBEsol": "Converged in the same way in the same cell, with a cutoff of 510 eV. r²SCAN+rVV10's points didn't give its barriers, so it had a search of its own, from those paths.", "HSE06+D3(BJ)": "Single points on r²SCAN+rVV10's structures, at 510 eV, with the search for lower electronic states. D3 has its published weights, under which its coefficients can jump along a path, so the barriers are HSE06's without it. Only each route's highest saddle was repeated.", "search": "The learned potential PET-OMat-S v1.0.0, corrected to this case's 55 r²SCAN+rVV10 points, proposed the structures. From 14 unlike places it found 3 sites and traced 7 paths between sites. Exchange with the surface's atoms isn't covered. Every energy here is DFT's, but which sites a saddle joins, and the stability of each point in other directions, rest on that corrected potential. One more round let routes stop at minima beneath the surface that lie above the lowest site, and gave no clearly lower route on the corrected potential.", "left_out": "The energies have no zero-point or thermal part, and no spin–orbit coupling. The cell is neutral, and the surface has no defects but those named."}, "known_errors": ["Against 87 measured barriers on flat faces, mostly of metals, r²SCAN+rVV10's median error is 26% (0.08 eV), more often too high than too low, which misses our mark of 20%. Between cases that share an adatom or a substrate and differ by over 0.1 eV, it has the right order in 169 of 186 pairs, with a mean error of 47% of the mean difference. The measurements have errors too, and those of different laboratories sometimes differ severalfold. Only 9 of them aren't on metals (Ge(001), Si(001), TiO2(110), graphene), and there the median error is 31% (0.09 eV), or 26% in PBEsol.", "Against 26 measured adsorption energies of metal atoms, nearly all on metals, r²SCAN+rVV10's median error is 26% (0.53 eV; always guessing the measured median gives 15%), and it binds too strongly in 21. That misses our mark of 10%.", "A harder search from other starts, begun on another potential, was made for 19 random cases of this sort (4 slower ones, on the less symmetric faces above all, had not ended, and may do worse). It changed 1 of 18 barriers by over 0.03 eV (+0.12 eV), and 3 more had a value in only one of the searches. Rearranged structures are only met by chance, and it met one over 0.1 eV below the usual search's lowest in 4 of those cases. In one its lowest site was 0.1 eV (3%) lower.", "Thicker or wider slabs of this sort weren't tried with an adatom."], "meanings": "An adsorption energy is from the clean slab and the free atom, and is negative where the atom binds. A barrier for hopping is the highest saddle on the lowest route that was found from the adatom's lowest site to a copy of it, less that site's energy. A structure counts as rearranged, and not as a site, if an atom of the slab has left its place, or if the adatom lies over 2 Å below where it would touch the slab from above (by covalent radii).", "doubts": ["Some of these results are doubtful; see the notes after them."], "energies_eV": {"barrier for hopping, in the easiest direction": {"r²SCAN+rVV10": 0.349, "rev-vdW-DF2": 0.331, "PBEsol": 0.324, "HSE06": 0.391}, "barrier for hopping, in any other direction": {"r²SCAN+rVV10": 1.36, "rev-vdW-DF2": 1.231, "PBEsol": 1.424, "HSE06": 1.2}, "adsorption energy": {"r²SCAN+rVV10": -2.267, "rev-vdW-DF2": -2.102, "PBEsol": -2.392, "HSE06+D3(BJ)": -2.084}}, "agreement_between_methods": ["The barrier for hopping spans 0.067 eV among these 4 methods, or 19% of their mean size.", "The adsorption energy spans 0.308 eV among these 4 methods, or 14% of their mean size.", "They agree on the sign of each energy that more than one of them gives."], "rates_per_second": {"about": "At 25, 100, 250 and 400 °C, for crossing one copy of that saddle from the site that its barrier counts from, by transition-state theory with no tunnelling or recrossing. Every method takes r²SCAN+rVV10's prefactors, which treat the adatom alone, on a held slab, as a quantum harmonic oscillator. The prefactors haven't been checked against measurements, and an error of 0.1 eV in a barrier changes a rate 49-fold at 25 °C and 5.6-fold at 400 °C.", "hopping, in the easiest direction": {"prefactor": "2.7e12, 2.7e12, 2.6e12, 2.6e12 (from vibrations of 1.7, 3.9 and 6.3 THz at the site, and 2.8 and 5.6 THz across the saddle)", "r²SCAN+rVV10": "3.4e6, 5.1e7, 1.1e9, 6.4e9", "rev-vdW-DF2": "6.8e6, 9.0e7, 1.7e9, 8.8e9", "PBEsol": "8.9e6, 1.1e8, 2.0e9, 9.9e9", "HSE06": "6.6e5, 1.4e7, 4.5e8, 3.1e9", "fastest_over_slowest": "14, 8, 4.4, 3.2"}, "hopping, in any other direction": {"prefactor": "2.7e12, 2.7e12, 2.6e12, 2.6e12 (assumed to be that for hopping in the easiest direction, so these rates may be tenfold off or more)", "r²SCAN+rVV10": "2.7e-11, 1.1e-6, 2.1e-1, 1.7e2", "rev-vdW-DF2": "4.2e-9, 6.3e-5, 3.7e0, 1.6e3", "PBEsol": "2.3e-12, 1.6e-7, 5.1e-2, 5.7e1", "HSE06": "1.4e-8, 1.6e-4, 7.3e0, 2.7e3", "fastest_over_slowest": "6.1e3, 1.1e3, 1.4e2, 48"}}, "routes_in_r²SCAN+rVV10": {"barrier for hopping, in the easiest direction": "The route runs along [1-210]. On the corrected potential the route has 1 move, of 3.1 Å, and advances by (2.7, 1.5) Å.", "barrier for hopping, in any other direction": "The route runs across [1-210]. On the corrected potential the route has 2 moves, of 1.4 and 3.6 Å, and advances by (2.3, -4.4) Å."}, "sites_and_saddles_in_r²SCAN+rVV10": {"lowest site": {"nearest_neighbours_A": "1 N at 2.04, 1 Al at 2.70", "height_over_the_clean_slab's_outermost_atom_A": 1.78, "most_displaced_atom_of_the_slab": "Al, by 0.29 Å", "adatom's_Bader_charge_e": 0.18, "adatom's_Hirshfeld_moment_muB": 4.98, "cell's_moment_muB": 5.0, "highest_filled_and_lowest_empty_level_at_the_sampled_k_points_from_the_vacuum_eV": {"r²SCAN+rVV10": [-4.52, -2.7], "HSE06+D3(BJ)": [-4.63, -2.36]}, "atoms_around_the_adatom_A": "Mn 0.00 0.00 0.00; N 0.52 -0.97 -1.72; Al -0.99 1.86 -1.70; Al 1.61 0.33 -2.59; Al -1.17 -1.16 -2.59; N 0.69 1.97 -2.63; N -2.02 0.52 -2.63; Al 1.36 -2.55 -1.99; N 3.23 0.50 -1.77; N -2.22 -2.41 -1.77"}, "saddle of the hop in the easiest direction": {"energy_over_the_lowest_site_eV": 0.349, "nearest_neighbours_A": "1 N at 2.27, 1 N at 2.28, 1 Al at 2.56", "height_over_the_clean_slab's_outermost_atom_A": 1.55, "most_displaced_atom_of_the_slab": "Al, by 0.23 Å", "adatom's_Bader_charge_e": 0.43, "adatom's_Hirshfeld_moment_muB": 4.97, "cell's_moment_muB": 5.0, "highest_filled_and_lowest_empty_level_at_the_sampled_k_points_from_the_vacuum_eV": {"r²SCAN+rVV10": [-4.26, -3.19], "HSE06+D3(BJ)": [-4.34, -2.64]}, "adatom's_rough_share_of_the_motion_along_the_path": 0.66, "atoms_around_the_adatom_A": "Mn 0.00 0.00 0.00; N 1.71 -0.12 -1.49; N -0.86 -1.50 -1.49; Al 0.16 -0.30 -2.54; N -0.73 1.35 -2.50; Al 0.23 2.67 -1.54; Al -2.35 1.29 -1.54; Al 2.63 -1.66 -1.75; Al -0.09 -3.11 -1.75; Al 2.87 1.17 -2.27; Al -2.57 -1.74 -2.27; N 1.96 2.82 -2.33; N -3.44 -0.07 -2.33; N 1.61 -3.02 -2.41"}, "saddle of the hop in another direction": {"energy_over_the_lowest_site_eV": 1.36, "nearest_neighbours_A": "1 Al at 2.66", "height_over_the_clean_slab's_outermost_atom_A": 2.52, "most_displaced_atom_of_the_slab": "Al, by 0.13 Å", "adatom's_Bader_charge_e": 0.08, "adatom's_Hirshfeld_moment_muB": 5.14, "cell's_moment_muB": 5.0, "highest_filled_and_lowest_empty_level_at_the_sampled_k_points_from_the_vacuum_eV": {"r²SCAN+rVV10": [-4.36, -2.73], "HSE06+D3(BJ)": [-4.65, -2.32]}, "adatom's_rough_share_of_the_motion_along_the_path": 0.98, "atoms_around_the_adatom_A": "Mn 0.00 0.00 0.00; Al -0.53 0.13 -2.60; N -1.37 1.71 -2.52; N 1.17 0.24 -3.39; N 0.97 -2.68 -2.51; Al 2.19 1.61 -2.74; N -1.57 -1.22 -3.37; Al 2.06 -1.43 -3.29"}, "other site 1": {"energy_over_the_lowest_site_eV": 0.115, "nearest_neighbours_A": "1 N at 2.17, 1 N at 2.19, 1 Al at 2.68, 1 Al at 2.70, 1 Al at 2.71", "height_over_the_clean_slab's_outermost_atom_A": 1.63, "most_displaced_atom_of_the_slab": "Al, by 0.22 Å", "adatom's_Bader_charge_e": 0.35, "adatom's_Hirshfeld_moment_muB": 4.86, "cell's_moment_muB": 5.0, "highest_filled_and_lowest_empty_level_at_the_sampled_k_points_from_the_vacuum_eV": {"r²SCAN+rVV10": [-4.24, -3.02]}, "atoms_around_the_adatom_A": "Mn 0.00 0.00 0.00; N 1.13 0.96 -1.58; N -1.46 -0.42 -1.58; Al 2.00 -0.68 -1.65; Al -0.45 0.80 -2.54; Al -0.58 -2.06 -1.67; N 1.02 -1.95 -2.59; N -1.34 2.46 -2.50; Al 2.28 2.22 -2.36; Al -3.14 -0.68 -2.36"}}, "in_the_other_searches": {"rev-vdW-DF2": {"lowest site": {"nearest_neighbours_A": "1 N at 2.02, 1 Al at 2.68", "size_of_the_adatom's_moment_muB": 4.78}, "saddle of the easiest hop": {"nearest_neighbours_A": "2 N at 2.25, 1 Al at 2.55", "size_of_the_adatom's_moment_muB": 4.71}}, "PBEsol": {"lowest site": {"nearest_neighbours_A": "2 N at 2.08, 1 Al at 2.61, 2 Al at 2.62", "size_of_the_adatom's_moment_muB": 4.46}, "saddle of the easiest hop": {"nearest_neighbours_A": "1 N at 1.96, 1 Al at 2.50", "size_of_the_adatom's_moment_muB": 4.86}}}, "clean_surface": {"band_edges_on_a_Γ_centred_2x2_mesh_from_the_vacuum_eV": {"r²SCAN+rVV10": [-5.83, -2.68], "HSE06+D3(BJ)": [-6.3, -2.43]}, "the_same_at_the_k_points_of_the_adatom's_runs,_which_can_miss_the_edges": {"r²SCAN+rVV10": [-5.83, -2.68], "HSE06+D3(BJ)": [-6.3, -2.43]}}, "free_atom": {"moment_muB": {"r²SCAN+rVV10": 5.0, "rev-vdW-DF2": 5.0, "PBEsol": 5.0, "HSE06+D3(BJ)": 5.0}}, "notes_on_the_results": {"doubts": ["For the saddle of the hop in another direction, the program warned in HSE06+D3(BJ) that D3's coefficients switch near this geometry, which affects the adsorption energy."]}, "run_times": ["r²SCAN+rVV10 relaxation of a clean slab (96 atoms): 56 s on 16 vCPUs (AMD EPYC).", "search for sites and paths on the learned potential PET-OMat-S v1.0.0 (97 atoms): 102 s on 8 vCPUs (Intel Xeon).", "r²SCAN+rVV10 single points that steer the search in the DFT code, 10 runs (97 atoms): 72 to 288 s each on 16 vCPUs (AMD EPYC, AMD EPYC 9755, Intel Xeon, Intel Xeon 6975P-C).", "search for sites and paths on the learned potential PET-OMat-S v1.0.0, corrected to the DFT points so far, 19 runs (97 atoms): 136 to 638 s each on 8 vCPUs (AMD EPYC, Intel Xeon).", "r²SCAN+rVV10 points that settle a minimum, and its search for lower states, in the DFT code, 2 runs (97 atoms): 154 to 316 s each on 16 vCPUs (AMD EPYC, AMD EPYC 9755).", "r²SCAN+rVV10 points that settle a saddle, and its search for lower states, in the DFT code, 5 runs (97 atoms): 214 to 960 s each on 16 vCPUs (AMD EPYC, Intel Xeon).", "r²SCAN+rVV10 single point of a clean slab, with the search for lower states, in the DFT code (96 atoms): 42 s on 16 vCPUs (AMD EPYC).", "r²SCAN+rVV10 states of a free atom in the DFT code (1 atoms): 39 s on 8 vCPUs (AMD EPYC).", "r²SCAN+rVV10 single point of a clean slab, for its band edges, in the DFT code (96 atoms): 10 s on one H200.", "r²SCAN+rVV10 single points for the adatom's vibrations in the DFT code, 3 runs (97 atoms): 232 to 300 s each on 16 vCPUs (Intel Xeon, Intel Xeon 6975P-C).", "rev-vdW-DF2 relaxation of a clean slab, 2 runs (96 atoms): 24 to 69 s each on 16 vCPUs (AMD EPYC).", "rev-vdW-DF2 single point of a clean slab, with the search for lower states, in the DFT code (96 atoms): 47 s on 16 vCPUs (AMD EPYC).", "rev-vdW-DF2 states of a free atom in the DFT code (1 atoms): 78 s on 8 vCPUs (Intel Xeon).", "rev-vdW-DF2 points that settle a minimum, and its search for lower states, in the DFT code, 2 runs (97 atoms): 158 to 437 s each on 16 vCPUs (AMD EPYC 9755, Intel Xeon).", "rev-vdW-DF2 points that settle a saddle, and its search for lower states, in the DFT code, 6 runs (97 atoms): 125 to 795 s each on 16 vCPUs (AMD EPYC, Intel Xeon).", "rev-vdW-DF2 single points that steer the search in the DFT code, 6 runs (97 atoms): 55 to 174 s each on 16 vCPUs (AMD EPYC, AMD EPYC 9755, Intel Xeon, Intel Xeon 6975P-C).", "PBEsol relaxation of a clean slab, 2 runs (96 atoms): 17 to 50 s each on 16 vCPUs (AMD EPYC).", "PBEsol single point of a clean slab, with the search for lower states, in the DFT code (96 atoms): 44 s on 16 vCPUs (AMD EPYC).", "PBEsol states of a free atom in the DFT code (1 atoms): 24 s on 8 vCPUs (Intel Xeon).", "PBEsol points that settle a minimum, and its search for lower states, in the DFT code, 2 runs (97 atoms): 207 to 407 s each on 16 vCPUs (Intel Xeon).", "PBEsol points that settle a saddle, and its search for lower states, in the DFT code, 5 runs (97 atoms): 110 to 662 s each on 16 vCPUs (AMD EPYC, Intel Xeon).", "PBEsol single points that steer the search in the DFT code, 6 runs (97 atoms): 44 to 211 s each on 16 vCPUs (AMD EPYC, Intel Xeon).", "HSE06+D3(BJ) single point of a clean slab, with the search for lower states, in the DFT code (96 atoms): 28 s on one H100.", "HSE06+D3(BJ) states of a free atom in the DFT code (1 atoms): 58 s on 8 vCPUs (Intel Xeon).", "HSE06+D3(BJ) single point of a clean slab, for its band edges, in the DFT code (96 atoms): 8 s on one H100.", "HSE06+D3(BJ) single points, with the search for lower states, in the DFT code (97 atoms): 84 s on one H100."]}